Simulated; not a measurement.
{"material": "ScNi2Si2", "structure_type": "ThCr2Si2 type", "space_group": "I4/mmm (139)", "method": "Plane-wave PAW DFT, on a perfect, fully ordered crystal. r²SCAN, PBEsol and RPBE each relaxed it at 0 K within its space group, and searched its primitive cell for a lower electronic or magnetic state. Each keeps its own lattice. The main method is r²SCAN, whose lattice and moments any further method takes, with no such search. Spin–orbit coupling is left out unless it's named. The linearised Boltzmann equation was solved with harmonic phonons and their couplings from density-functional perturbation theory. It leaves out thermal expansion, anharmonicity, defects, and scattering by other electrons or by spins. A mean resistivity is that of the mean conductivity. A mean free path is the Fermi surface's ρλ over the resistivity, unless it's weighted by the current.", "lab_check": "This method missed its lab check. At room temperature the main method differed from the measured phonon-limited resistivities of 10 compounds by a factor of 1.6 on average (7 too low). Studies of one compound can differ by 70%. It differed from 16 less certain values, most of which include defects' resistance, by a factor of 1.9 on average (15 too low).", "conventional_cell_by_method": {"r²SCAN": {"a_A": 3.7924, "c_A": 9.5328}, "PBEsol": {"a_A": 3.7685, "c_A": 9.5346}, "RPBE": {"a_A": 3.8489, "c_A": 9.673}}, "primitive_cell_in_r²SCAN": {"vectors_A": [[-1.8962, 1.8962, 4.7664], [1.8962, -1.8962, 4.7664], [1.8962, 1.8962, -4.7664]], "fractional_sites": [["Sc", 0.0, 0.0, 0.0], ["Si", 0.6217, 0.6217, 0.0], ["Si", 0.3783, 0.3783, 0.0], ["Ni", 0.25, 0.75, 0.5], ["Ni", 0.75, 0.25, 0.5]]}, "by_method": {"r²SCAN": {"resistivity_uohm_cm": {"295 K": {"along a": 20.8, "along c": 10.8, "mean": 15.9}, "373 K": {"along a": 27.0, "along c": 14.1, "mean": 20.7}, "673 K": {"along a": 48.8, "along c": 26.0, "mean": 37.8}}, "at_295_K": {"mean_free_path_nm": {"along a": 5.46, "along c": 6.03}, "current_weighted_mean_free_path_nm": {"along a": 6.41, "along c": 6.96}}, "on_the_0_K_Fermi_surface": {"electron_phonon_coupling": 0.356, "transport_coupling": {"along a": 0.39, "along c": 0.41}, "log_mean_phonon_meV": 21.9, "squared_plasma_energy_eV2": {"along a": 19.7, "along c": 39.2}}}, "PBEsol": {"resistivity_uohm_cm": {"295 K": {"along a": 19.7, "along c": 10.5, "mean": 15.3}, "373 K": {"along a": 25.6, "along c": 13.7, "mean": 19.9}, "673 K": {"along a": 46.7, "along c": 25.3, "mean": 36.4}}, "at_295_K": {"mean_free_path_nm": {"along a": 5.63, "along c": 6.15}, "current_weighted_mean_free_path_nm": {"along a": 6.59, "along c": 7.08}}, "on_the_0_K_Fermi_surface": {"electron_phonon_coupling": 0.334, "transport_coupling": {"along a": 0.363, "along c": 0.384}, "log_mean_phonon_meV": 21.6, "squared_plasma_energy_eV2": {"along a": 19.3, "along c": 38.0}}}, "RPBE": {"resistivity_uohm_cm": {"295 K": {"along a": 21.7, "along c": 11.2, "mean": 16.5}, "373 K": {"along a": 28.1, "along c": 14.6, "mean": 21.5}, "673 K": {"along a": 51.0, "along c": 27.0, "mean": 39.4}}, "at_295_K": {"mean_free_path_nm": {"along a": 5.43, "along c": 5.97}, "current_weighted_mean_free_path_nm": {"along a": 6.3, "along c": 6.79}}, "on_the_0_K_Fermi_surface": {"electron_phonon_coupling": 0.333, "transport_coupling": {"along a": 0.361, "along c": 0.382}, "log_mean_phonon_meV": 20.7, "squared_plasma_energy_eV2": {"along a": 17.7, "along c": 35.9}}}}, "mean_resistivity_at_295_K": {"range_across_methods_as_percent_of_their_mean": 7.9, "over_copper's_in_the_same_functional": {"r²SCAN": 9.6, "PBEsol": 9.41, "RPBE": 8.86}}, "convergence_in_r²SCAN_at_295_K": {"meshes": {"electrons": [20, 20, 20], "phonons": [4, 4, 4], "scattering": [16, 16, 16]}, "compared_with": {"electrons": [30, 30, 30], "phonons": [6, 6, 6], "scattering": [24, 24, 24]}, "largest_change_of_the_resistivity_along_an_axis_percent": -0.2}, "run_times": ["r²SCAN relaxation of the crystal, with a search for lower electronic states, in the DFT code (5 atoms): 309 s on 32 vCPUs (AMD EPYC).", "PBEsol relaxation of the crystal, with a search for lower electronic states, in the DFT code (5 atoms): 145 s on 32 vCPUs (AMD EPYC).", "RPBE relaxation of the crystal, with a search for lower electronic states, in the DFT code (5 atoms): 114 s on 32 vCPUs (AMD EPYC).", "r²SCAN phonons and phonon-limited resistivity, in the DFT code, 2 runs (5 atoms): 1,358 to 1,723 s each on 32 vCPUs (AMD EPYC).", "PBEsol phonons and phonon-limited resistivity, in the DFT code, 2 runs (5 atoms): 554 to 787 s each on 32 vCPUs (AMD EPYC).", "RPBE phonons and phonon-limited resistivity, in the DFT code, 2 runs (5 atoms): 531 to 693 s each on 32 vCPUs (AMD EPYC).", "r²SCAN phonons and phonon-limited resistivity, in the DFT code (5 atoms): 533 s on one H100."]}